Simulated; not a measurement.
{"material": "Cu₃Au(111) on B-ended VB₂(0001) (aluminium diboride structure)", "family": "metal films on borides", "design": {"metal": "Cu3Au(111)", "substrate": "VB2(0001):B"}, "interface": "Cu₃Au(111) on B-ended VB₂(0001) (aluminium diboride structure)", "metal_structure": "L1₂", "model": "A clean film on a clean face, at 0 K. It is strained to a common cell with at least six of its atoms to a layer, and never to a smaller one or a multiple of that, even where the two lattices match, so it usually meets the face at many different sites. The work of adhesion is the work to part them, or twice the metal's surface energy if that is less. The contact angle follows from it by the Young–Dupré equation.", "method": "r²SCAN+rVV10 with PAW at 450 eV, in the DFT code. The learned potential PET-MAD searched for the face's reconstruction and the film's placing, and DFT relaxed the lowest that it found, with the ceramic's lower half held and the film's outer layers rigid. There is no dipole correction. Each material's crystal and surface energy, and an insulator's band edges, were calculated once beforehand, and aren't among this design's timed runs.", "check_against_measurements": {"summary": "The work of adhesion was compared with published wetting, mostly read at second hand (Samsonov 1973, Passerone 2006 and 2007, and others). Nearly all is of liquid drops, whose works were divided by 0.78, the median ratio of the liquids' measured tensions to the calculated surface energies. On 18 pairs, changes were 1.21 J/m² off, against 1.36 for predicting none. All 18 were calculated to wet fully, though 13 were measured at over 90°, perhaps on oxidised faces. Each value is then twice the metal's surface energy, whatever the substrate. With one disputed pair, Cu on TiB₂, the method is no better than predicting no change. The height is unchecked. Those pairs are all on TiB₂, ZrB₂ and HfB₂, so the other borides are unchecked, as are films of Sb, Bi and compounds.", "properties": {"work of adhesion": {"bar": "missed, with an error in a change of 1.21 J/m² where at most 0.45 was allowed, and 55% of signs right where 80% were needed", "least_change_taken_as_resolved": "1.3 J/m²"}}}, "warnings": ["The film is perfectly ordered, and none of its elements is let gather at a face. Its contact angle is only formal."], "work_of_adhesion_J_per_m2": 3.02, "work_to_part_J_per_m2": 3.02, "work_to_part_before_sides_relax_J_per_m2": 3.22, "work_to_part_by_PET_MAD_J_per_m2": 2.53, "given_back_as_sides_relax_J_per_m2": {"film": 0.15, "ceramic": 0.05}, "contact_angle_degrees": 31, "metal_surface_energy_J_per_m2": 1.63, "ceramic_surface_energy_mean_of_both_faces_J_per_m2": 3.79, "first_layer_above_highest_ceramic_atom_angstrom": 1.92, "first_layer_to_nearest_ceramic_atom": {"Au–B": {"least_angstrom": 2.22, "mean_angstrom": 2.28, "film_atoms": 4, "film_atoms_near_the_least": 4, "near_means_within_angstrom": 0.35}, "Au–V": {"least_angstrom": 3.74, "mean_angstrom": 3.82, "film_atoms": 4, "film_atoms_near_the_least": 4, "near_means_within_angstrom": 0.35}, "Cu–B": {"least_angstrom": 2.09, "mean_angstrom": 2.16, "film_atoms": 12, "film_atoms_near_the_least": 12, "near_means_within_angstrom": 0.35}, "Cu–V": {"least_angstrom": 3.09, "mean_angstrom": 3.68, "film_atoms": 12, "film_atoms_near_the_least": 1, "near_means_within_angstrom": 0.35}}, "in_the_top_angstrom_of_a_cell_of_the_bare_face": "2 B", "area_angstrom2": 100.2, "film_principal_strains": [0.0235, 0.0235], "angle_as_laid_between_film_shortest_in_plane_bond_and_face_shortest_repeat_degrees": 13.9, "k_mesh": [3, 3, 1], "crystals": ["Cu₃Au is indexed in Pm-3m, with a = 3.716 Å, as DFT relaxed it. It started from the Crystallography Open Database's entry 9013496, which PET-MAD relaxed first."], "structure_relaxed_by_PET_MAD": {"cell_angstrom": [[-10.442, 2.584, 0.0], [-7.459, -7.751, 0.0], [0.0, 0.0, 26.813]], "elements": ["B", "B", "B", "B", "B", "B", "B", "B", "B", "B", "B", "B", "B", "B", "B", "B", "B", "B", "B", "B", "B", "B", "B", "B", "B", "B", "V", "V", "V", "V", "V", "V", "V", "V", "V", "V", "V", "V", "V", "B", "B", "B", "B", "B", "B", "B", "B", "B", "B", "B", "B", "B", "B", "B", "B", "B", "B", "B", "B", "B", "B", "B", "B", "B", "B", "V", "V", "V", "V", "V", "V", "V", "V", "V", "V", "V", "V", "V", "B", "B", "B", "B", "B", "B", "B", "B", "B", "B", "B", "B", "B", "B", "B", "B", "B", "B", "B", "B", "B", "B", "B", "B", "B", "B", "V", "V", "V", "V", "V", "V", "V", "V", "V", "V", "V", "V", "V", "Cu", "Cu", "Cu", "Cu", "Cu", "Cu", "Cu", "Cu", "Cu", "Cu", "Cu", "Cu", "Au", "Au", "Au", "Au", "Cu", "Cu", "Cu", "Cu", "Cu", "Cu", "Cu", "Cu", "Cu", "Cu", "Cu", "Cu", "Au", "Au", "Au", "Au", "Cu", "Cu", "Cu", "Cu", "Cu", "Cu", "Cu", "Cu", "Cu", "Cu", "Cu", "Cu", "Au", "Au", "Au", "Au", "Cu", "Cu", "Cu", "Cu", "Cu", "Cu", "Cu", "Cu", "Cu", "Cu", "Cu", "Cu", "Au", "Au", "Au", "Au"], "positions_angstrom": [[-7.47, 0.854, 12.96], [-13.426, -4.3, 12.914], [-11.938, -1.708, 12.822], [-4.487, 0.859, 12.93], [-10.458, -4.278, 12.921], [-8.939, -1.698, 12.888], [-8.972, -6.899, 12.901], [-7.43, -4.315, 12.95], [-5.964, -1.721, 12.945], [-16.402, -4.338, 12.959], [-4.458, -4.312, 12.809], [-2.989, -1.727, 12.826], [-10.439, 0.85, 12.886], [-13.436, -6.028, 12.796], [-11.946, -3.416, 12.939], [-10.451, -0.849, 12.905], [-10.471, -6.013, 12.939], [-8.932, -3.429, 12.902], [-7.451, -0.85, 12.834], [-7.449, -6.046, 12.923], [-5.95, -3.45, 12.9], [-4.473, -0.866, 12.908], [-14.911, -3.458, 12.903], [-13.412, -0.851, 12.958], [-1.508, -0.882, 12.911], [-8.948, 1.704, 12.832], [-14.916, -5.166, 11.361], [-13.426, -2.58, 11.358], [-11.93, 0.002, 11.344], [-11.938, -5.174, 11.375], [-10.449, -2.581, 11.376], [-8.956, 0.001, 11.348], [-8.952, -5.169, 11.396], [-7.467, -2.571, 11.375], [-5.966, 0.001, 11.364], [-5.96, -5.16, 11.379], [-4.478, -2.581, 11.363], [-2.976, -0.008, 11.371], [0.006, 0.001, 11.378], [-7.458, 0.863, 9.867], [-13.425, -4.306, 9.866], [-11.934, -1.723, 9.856], [-4.474, 0.862, 9.869], [-10.442, -4.307, 9.873], [-8.95, -1.724, 9.864], [-8.949, -6.886, 9.871], [-7.461, -4.305, 9.875], [-5.968, -1.722, 9.868], [-16.41, -4.304, 9.87], [-4.478, -4.305, 9.858], [-2.984, -1.72, 9.856], [-10.443, 0.864, 9.86], [-13.424, -6.028, 9.858], [-11.932, -3.446, 9.868], [-10.442, -0.862, 9.862], [-10.44, -6.028, 9.874], [-8.952, -3.447, 9.872], [-7.459, -0.861, 9.858], [-7.459, -6.026, 9.874], [-5.969, -3.445, 9.869], [-4.475, -0.86, 9.865], [-14.918, -3.444, 9.865], [-13.427, -0.861, 9.866], [-1.492, -0.857, 9.866], [-8.951, 1.725, 9.858], [-14.917, -5.167, 8.37], [-13.425, -2.584, 8.37], [-11.934, -0.0, 8.37], [-11.934, -5.167, 8.37], [-10.442, -2.584, 8.37], [-8.95, -0.0, 8.37], [-8.95, -5.167, 8.37], [-7.459, -2.584, 8.37], [-5.967, -0.0, 8.37], [-5.967, -5.167, 8.37], [-4.475, -2.584, 8.37], [-2.983, -0.0, 8.37], [0.0, 0.0, 8.37], [-7.46, 0.862, 6.822], [-13.427, -4.306, 6.822], [-11.935, -1.722, 6.822], [-4.477, 0.862, 6.822], [-10.444, -4.306, 6.822], [-8.952, -1.722, 6.822], [-8.952, -6.889, 6.822], [-7.46, -4.306, 6.822], [-5.968, -1.722, 6.822], [-16.41, -4.306, 6.822], [-4.477, -4.306, 6.822], [-2.985, -1.722, 6.822], [-10.444, 0.862, 6.822], [-13.427, -6.028, 6.821], [-11.935, -3.444, 6.821], [-10.443, -0.861, 6.821], [-10.443, -6.028, 6.821], [-8.952, -3.444, 6.821], [-7.46, -0.861, 6.821], [-7.46, -6.028, 6.821], [-5.968, -3.444, 6.821], [-4.476, -0.861, 6.821], [-14.918, -3.444, 6.821], [-13.427, -0.861, 6.821], [-1.493, -0.861, 6.821], [-8.952, 1.723, 6.821], [-14.919, -5.167, 5.5], [-13.427, -2.583, 5.5], [-11.936, 0.001, 5.5], [-11.936, -5.167, 5.5], [-10.444, -2.583, 5.5], [-8.952, 0.001, 5.5], [-8.952, -5.167, 5.5], [-7.461, -2.583, 5.5], [-5.969, 0.001, 5.5], [-5.969, -5.167, 5.5], [-4.477, -2.583, 5.5], [-2.985, 0.001, 5.5], [-7.461, -7.75, 5.5], [-13.068, 0.648, 14.877], [-16.765, -3.285, 14.837], [-18.128, 2.005, 14.896], [-21.93, -1.775, 14.856], [-12.215, -1.815, 14.886], [-16.072, -5.743, 14.873], [-17.378, -0.546, 14.807], [-21.3, -4.312, 14.886], [-10.454, 0.056, 14.9], [-14.214, -3.829, 14.91], [-15.635, 1.361, 14.916], [-19.38, -2.517, 14.5], [-14.853, -1.294, 15.018], [-18.779, -5.15, 15.015], [-19.977, 0.12, 15.013], [-23.859, -3.738, 15.016], [-15.999, -0.14, 17.046], [-19.759, -3.967, 17.053], [-10.776, -1.444, 17.047], [-14.549, -5.3, 17.071], [-15.3, -2.754, 17.066], [-11.531, 1.115, 17.064], [-20.479, -1.429, 17.024], [-16.737, 2.458, 17.066], [-13.387, -0.781, 17.059], [-17.163, -4.677, 17.033], [-18.558, 0.51, 17.079], [-22.354, -3.342, 17.066], [-17.891, -2.085, 16.96], [-14.133, 1.82, 17.019], [-12.658, -3.364, 17.017], [-8.913, 0.496, 17.023], [-13.769, -2.288, 19.168], [-17.499, -6.164, 19.168], [-18.99, -0.996, 19.168], [-22.72, -4.872, 19.168], [-14.515, 0.296, 19.168], [-18.245, -3.58, 19.168], [-19.736, 1.588, 19.168], [-23.466, -2.288, 19.168], [-16.38, -1.642, 19.168], [-20.109, -5.518, 19.168], [-21.601, -0.35, 19.168], [-25.33, -4.226, 19.168], [-11.905, -0.35, 19.168], [-15.634, -4.226, 19.168], [-17.126, 0.942, 19.168], [-20.855, -2.934, 19.168], [-13.024, 0.726, 21.313], [-16.753, -3.149, 21.313], [-18.244, 2.018, 21.313], [-21.974, -1.857, 21.313], [-12.278, -1.857, 21.313], [-16.007, -5.733, 21.313], [-17.499, -0.565, 21.313], [-21.228, -4.441, 21.313], [-10.413, 0.08, 21.313], [-14.142, -3.795, 21.313], [-15.634, 1.372, 21.313], [-19.363, -2.503, 21.313], [-14.888, -1.211, 21.313], [-18.618, -5.087, 21.313], [-20.109, 0.08, 21.313], [-23.838, -3.795, 21.313]]}, "structure_relaxed_by_DFT": {"cell_angstrom": [[-10.442, 2.584, 0.0], [-7.459, -7.751, 0.0], [0.0, 0.0, 26.813]], "elements": ["B", "B", "B", "B", "B", "B", "B", "B", "B", "B", "B", "B", "B", "B", "B", "B", "B", "B", "B", "B", "B", "B", "B", "B", "B", "B", "V", "V", "V", "V", "V", "V", "V", "V", "V", "V", "V", "V", "V", "B", "B", "B", "B", "B", "B", "B", "B", "B", "B", "B", "B", "B", "B", "B", "B", "B", "B", "B", "B", "B", "B", "B", "B", "B", "B", "V", "V", "V", "V", "V", "V", "V", "V", "V", "V", "V", "V", "V", "B", "B", "B", "B", "B", "B", "B", "B", "B", "B", "B", "B", "B", "B", "B", "B", "B", "B", "B", "B", "B", "B", "B", "B", "B", "B", "V", "V", "V", "V", "V", "V", "V", "V", "V", "V", "V", "V", "V", "Cu", "Cu", "Cu", "Cu", "Cu", "Cu", "Cu", "Cu", "Cu", "Cu", "Cu", "Cu", "Au", "Au", "Au", "Au", "Cu", "Cu", "Cu", "Cu", "Cu", "Cu", "Cu", "Cu", "Cu", "Cu", "Cu", "Cu", "Au", "Au", "Au", "Au", "Cu", "Cu", "Cu", "Cu", "Cu", "Cu", "Cu", "Cu", "Cu", "Cu", "Cu", "Cu", "Au", "Au", "Au", "Au", "Cu", "Cu", "Cu", "Cu", "Cu", "Cu", "Cu", "Cu", "Cu", "Cu", "Cu", "Cu", "Au", "Au", "Au", "Au"], "positions_angstrom": [[-7.468, 0.856, 12.947], [-13.431, -4.298, 12.882], [-11.942, -1.711, 12.806], [-4.485, 0.856, 12.913], [-10.466, -4.292, 12.889], [-8.949, -1.702, 12.862], [-8.955, -6.902, 12.873], [-7.437, -4.3, 12.911], [-5.97, -1.713, 12.926], [-16.393, -4.33, 12.94], [-4.464, -4.304, 12.794], [-2.99, -1.725, 12.809], [-10.436, 0.849, 12.863], [-13.435, -6.028, 12.791], [-11.946, -3.422, 12.91], [-10.454, -0.848, 12.881], [-10.464, -6.028, 12.909], [-8.948, -3.427, 12.872], [-7.46, -0.849, 12.813], [-7.436, -6.037, 12.895], [-5.956, -3.44, 12.874], [-4.482, -0.87, 12.876], [-14.906, -3.451, 12.872], [-13.415, -0.85, 12.952], [-1.502, -0.882, 12.89], [-8.945, 1.711, 12.811], [-14.92, -5.165, 11.35], [-13.424, -2.583, 11.35], [-11.932, 0.001, 11.342], [-11.936, -5.171, 11.367], [-10.454, -2.585, 11.363], [-8.956, -0.0, 11.345], [-8.952, -5.17, 11.401], [-7.467, -2.576, 11.366], [-5.966, -0.004, 11.352], [-5.964, -5.161, 11.372], [-4.479, -2.576, 11.353], [-2.979, -0.006, 11.37], [0.009, 0.002, 11.37], [-7.459, 0.861, 9.864], [-13.426, -4.307, 9.862], [-11.935, -1.724, 9.854], [-4.473, 0.863, 9.866], [-10.441, -4.309, 9.866], [-8.952, -1.726, 9.861], [-8.949, -6.887, 9.867], [-7.462, -4.307, 9.868], [-5.968, -1.722, 9.862], [-16.411, -4.304, 9.865], [-4.479, -4.305, 9.858], [-2.983, -1.719, 9.856], [-10.442, 0.863, 9.858], [-13.424, -6.029, 9.86], [-11.933, -3.447, 9.862], [-10.443, -0.861, 9.858], [-10.439, -6.028, 9.869], [-8.952, -3.448, 9.867], [-7.461, -0.862, 9.856], [-7.46, -6.026, 9.868], [-5.971, -3.446, 9.864], [-4.475, -0.86, 9.86], [-14.918, -3.443, 9.861], [-13.427, -0.86, 9.864], [-1.491, -0.857, 9.864], [-8.951, 1.725, 9.855], [-14.917, -5.167, 8.37], [-13.425, -2.584, 8.37], [-11.934, 0.0, 8.37], [-11.934, -5.167, 8.37], [-10.442, -2.584, 8.37], [-8.95, 0.0, 8.37], [-8.95, -5.167, 8.37], [-7.459, -2.584, 8.37], [-5.967, 0.0, 8.37], [-5.967, -5.167, 8.37], [-4.475, -2.584, 8.37], [-2.983, 0.0, 8.37], [0.0, 0.0, 8.37], [-7.46, 0.862, 6.822], [-13.427, -4.306, 6.822], [-11.935, -1.722, 6.822], [-4.477, 0.862, 6.822], [-10.444, -4.306, 6.822], [-8.952, -1.722, 6.822], [-8.952, -6.889, 6.822], [-7.46, -4.306, 6.822], [-5.968, -1.722, 6.822], [-16.41, -4.306, 6.822], [-4.477, -4.306, 6.822], [-2.985, -1.722, 6.822], [-10.444, 0.862, 6.822], [-13.427, -6.028, 6.821], [-11.935, -3.444, 6.821], [-10.443, -0.861, 6.821], [-10.443, -6.028, 6.821], [-8.952, -3.444, 6.821], [-7.46, -0.861, 6.821], [-7.46, -6.028, 6.821], [-5.968, -3.444, 6.821], [-4.476, -0.861, 6.821], [-14.918, -3.444, 6.821], [-13.427, -0.861, 6.821], [-1.493, -0.861, 6.821], [-8.952, 1.723, 6.821], [-14.919, -5.167, 5.5], [-13.427, -2.583, 5.5], [-11.936, 0.001, 5.5], [-11.936, -5.167, 5.5], [-10.444, -2.583, 5.5], [-8.952, 0.001, 5.5], [-8.952, -5.167, 5.5], [-7.461, -2.583, 5.5], [-5.969, 0.001, 5.5], [-5.969, -5.167, 5.5], [-4.477, -2.583, 5.5], [-2.985, 0.001, 5.5], [-7.461, -7.75, 5.5], [-13.078, 0.625, 14.863], [-16.786, -3.333, 14.85], [-18.096, 2.001, 14.886], [-21.915, -1.734, 14.846], [-12.205, -1.828, 14.874], [-16.093, -5.783, 14.859], [-17.349, -0.594, 14.808], [-21.306, -4.259, 14.891], [-10.453, 0.052, 14.885], [-14.237, -3.848, 14.888], [-15.614, 1.361, 14.896], [-19.354, -2.504, 14.492], [-14.848, -1.323, 14.995], [-18.824, -5.152, 14.991], [-19.932, 0.126, 14.986], [-23.856, -3.727, 14.998], [-15.991, -0.145, 17.006], [-19.757, -3.967, 17.028], [-10.777, -1.453, 17.007], [-14.557, -5.305, 17.034], [-15.306, -2.761, 17.032], [-11.532, 1.101, 17.026], [-20.481, -1.42, 16.993], [-16.726, 2.456, 17.031], [-13.386, -0.786, 17.022], [-17.174, -4.692, 17.0], [-18.546, 0.509, 17.048], [-22.36, -3.342, 17.039], [-17.897, -2.088, 16.922], [-14.123, 1.818, 16.971], [-12.668, -3.365, 16.969], [-8.913, 0.484, 16.981], [-13.769, -2.293, 19.099], [-17.498, -6.168, 19.099], [-18.99, -1.001, 19.099], [-22.719, -4.876, 19.099], [-14.515, 0.291, 19.099], [-18.244, -3.584, 19.099], [-19.736, 1.583, 19.099], [-23.465, -2.293, 19.099], [-16.38, -1.647, 19.099], [-20.109, -5.522, 19.099], [-21.601, -0.355, 19.099], [-25.33, -4.23, 19.099], [-11.905, -0.355, 19.099], [-15.634, -4.23, 19.099], [-17.126, 0.937, 19.099], [-20.855, -2.938, 19.099], [-13.023, 0.722, 21.244], [-16.753, -3.154, 21.244], [-18.244, 2.014, 21.244], [-21.974, -1.862, 21.244], [-12.278, -1.862, 21.244], [-16.007, -5.738, 21.244], [-17.498, -0.57, 21.244], [-21.228, -4.446, 21.244], [-10.413, 0.076, 21.244], [-14.142, -3.8, 21.244], [-15.634, 1.368, 21.244], [-19.363, -2.508, 21.244], [-14.888, -1.216, 21.244], [-18.617, -5.092, 21.244], [-20.109, 0.076, 21.244], [-23.838, -3.8, 21.244]]}, "run_times": ["search of a film's placings with PET-MAD (181 atoms): 70 s on 16 vCPUs (AMD EPYC).", "r²SCAN+rVV10 relaxation of a slab, 5 runs (64 to 181 atoms): 59 to 1,085 s each on 16 vCPUs (Intel Xeon)."]}